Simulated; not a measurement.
{"formula": "Li2Mo2O5(SeO3)2", "space_group": "Pmn2_1", "property": "a calculation that gave no result", "of": "the gap and the moments in HISS, a hybrid with two range separations", "method": {"name": "a middle-range hybrid, starting from the crystal as relaxed in r²SCAN", "program": "The DFT code for the ground state", "in_general": "HISS has exact exchange only at middle range (Lucero et al., 2012). Spin–orbit coupling and zero-point motion are left out. Allowing for those, in our tests it usually beat HSE06 in main-group semiconductors above 1.5 eV (tetrahedral ones mostly within 0.3), copper and silver halides, and wide-gap ionic crystals, though there it stays too narrow. Narrower gaps were too wide, and transition-metal oxides' by up to 3 eV. The DFT code gives the levels and the moments, and our own scripts find the band edges among them."}, "notes": ["Its times may leave out other runs that it had begun."], "structure": {"cell": {"a": 8.288, "b": 16.69, "c": 19.266}, "sites": [["Li", "2a", 0, 0.0037, 0], ["Li", "2a", 0, 0.015, 0.4855], ["Li", "2a", 0, 0.4933, 0.2531], ["Li", "2a", 0, 0.4986, 0.732], ["Li", "4b", 0.2256, 0.3391, 0.4943], ["Li", "4b", 0.2266, 0.1652, 0.2415], ["Li", "4b", 0.2319, 0.6729, 0.4866], ["Li", "4b", 0.2318, 0.8369, 0.245], ["Mo", "4b", 0.2017, 0.8621, 0.5709], ["Mo", "4b", 0.2029, 0.8431, 0.0628], ["Mo", "4b", 0.204, 0.0017, 0.8456], ["Mo", "4b", 0.2047, 0.6481, 0.8163], ["Mo", "4b", 0.2065, 0.489, 0.0949], ["Mo", "4b", 0.2073, 0.3504, 0.813], ["Se", "2a", 0, 0.0103, 0.2221], ["Se", "2a", 0, 0.1718, 0.8798], ["Se", "2a", 0, 0.2364, 0.3898], ["Se", "2a", 0, 0.2633, 0.6381], ["Se", "2a", 0, 0.2664, 0.1146], ["Se", "2a", 0, 0.4649, 0.9268], ["Se", "2a", 0, 0.5189, 0.4684], ["Se", "2a", 0, 0.6575, 0.1242], ["Se", "2a", 0, 0.7057, 0.6758], ["Se", "2a", 0, 0.7813, 0.3683], ["Se", "2a", 0, 0.7994, 0.9196], ["Se", "2a", 0, 0.9838, 0.678], ["O", "2a", 0, 0.0048, 0.7649], ["O", "2a", 0, 0.0069, 0.8964], ["O", "2a", 0, 0.1029, 0.2505], ["O", "2a", 0, 0.1818, 0.6839], ["O", "2a", 0, 0.2676, 0.8486], ["O", "2a", 0, 0.274, 0.0308], ["O", "2a", 0, 0.3121, 0.4442], ["O", "2a", 0, 0.4009, 0.7913], ["O", "2a", 0, 0.4798, 0.0143], ["O", "2a", 0, 0.4917, 0.1433], ["O", "2a", 0, 0.5999, 0.7867], ["O", "2a", 0, 0.6135, 0.4907], ["O", "2a", 0, 0.7253, 0.8592], ["O", "2a", 0, 0.7526, 0.0929], ["O", "2a", 0, 0.7873, 0.6228], ["O", "2a", 0, 0.8029, 0.2856], ["O", "2a", 0, 0.891, 0.0327], ["O", "2a", 0, 0.916, 0.5505], ["O", "4b", 0.155, 0.1961, 0.1338], ["O", "4b", 0.1552, 0.2491, 0.5757], ["O", "4b", 0.1558, 0.2573, 0.3307], ["O", "4b", 0.1566, 0.7285, 0.7302], ["O", "4b", 0.1564, 0.4748, 0.5171], ["O", "4b", 0.1558, 0.6152, 0.0787], ["O", "4b", 0.1578, 0.9637, 0.2683], ["O", "4b", 0.1596, 0.4004, 0.9177], ["O", "4b", 0.159, 0.7116, 0.378], ["O", "4b", 0.1603, 0.1322, 0.8352], ["O", "4b", 0.1624, 0.9196, 0.6726], ["O", "4b", 0.1628, 0.7711, 0.9695], ["O", "4b", 0.1685, 0.9847, 0.4139], ["O", "4b", 0.168, 0.0906, 0.5249], ["O", "4b", 0.1693, 0.4108, 0.2687], ["O", "4b", 0.1698, 0.066, 0.0406], ["O", "4b", 0.1689, 0.5718, 0.2926], ["O", "4b", 0.1721, 0.4924, 0.6647], ["O", "4b", 0.1987, 0.8716, 0.1483], ["O", "4b", 0.2004, 0.7904, 0.5071], ["O", "4b", 0.2163, 0.9012, 0.8287], ["O", "4b", 0.222, 0.6112, 0.899], ["O", "4b", 0.2351, 0.2868, 0.7438], ["O", "4b", 0.2371, 0.3885, 0.08]], "relaxed_in": "r²SCAN", "starting_structure": "a measured one from the Crystallography Open Database"}, "notes_on_the_results": {"notes": ["For this cell, the quick way to the hybrid's levels needs more memory than its run had here, and the other way might outlast the hours that it's given."]}, "run_times": {"this_calculation": ["The DFT code, check of an input that wasn't run, unfinished: 14 s on 32 vCPUs (AMD EPYC)."]}}